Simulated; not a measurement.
{"formula": "SmAlO3", "space_group": "Pnma", "property": "relaxed structure and ground state", "method": {"name": "revPBE", "program": "our DFT code", "in_general": "The crystal is relaxed with density functional theory in our DFT code, a plane-wave PAW code, using revPBE, a GGA functional, with spin. DFT starts from a learned potential's guess (PET-MAD or PET-OMat) where that lies near the starting structure, and from the starting structure too where the guess goes far. A few collinear magnetic orders are tried wherever a moment survives, and the relaxation keeps the starting symmetry unless such an order lowers it. All this is at 0 K, for perfectly ordered crystals, without zero-point energy, spin–orbit coupling, a Hubbard U or long-range dispersion forces.", "caveats": ["Holding 4f in the core can leave false steps in formation energy against La and Lu, which keep it in the valence. We haven't measured them in revPBE. A frozen 4f shell overstates the lanthanides' contraction. In our r²SCAN tests against measured cells, insulators' volumes were typically 2% too large with Pr or Nd and 1 to 2% too small with Dy to Tm, against 0.5% too large with Y, La or Lu.", "Our PAW files hold the 4f electrons of Sm in the core, as those of a trivalent ion, so its 4f moments and levels are left out unless a method treats that shell by name."]}, "notes": ["Sm is calculated as trivalent, with its 4f electrons held in the core, so their moment and levels are left out. Its PAW file is pslibrary's, regenerated by Quantum ESPRESSO 7.5's atomic code with an added f projector that was set by agreement with VASP.", "Holding 4f in the core can leave false steps in formation energy against La and Lu, which keep it in the valence. We haven't measured them in revPBE. A frozen 4f shell overstates the lanthanides' contraction. In our r²SCAN tests against measured cells, insulators' volumes were typically 2% too large with Pr or Nd and 1 to 2% too small with Dy to Tm, against 0.5% too large with Y, La or Lu."], "structure": {"cell": {"a": 5.404, "b": 7.591, "c": 5.346}, "sites": [["Sm", "4c", 0.0383, 0.25, 0.4905], ["Al", "4a", 0, 0, 0], ["O", "4c", 0.485, 0.25, 0.5735], ["O", "8d", 0.217, 0.5394, 0.718]], "relaxed_in": "revPBE", "starting_structure": "a measured one from the Crystallography Open Database", "before_relaxation": {"space_group": "Pnma", "cell": {"a": 5.29, "b": 7.474, "c": 5.291}, "sites": [["Sm", "4c", 0.024, 0.25, 0.495], ["Al", "4a", 0, 0, 0], ["O", "4c", 0.4903, 0.25, 0.5644], ["O", "8d", 0.223, 0.5335, 0.7234]]}}, "values": {"volume_Å3_per_atom": 10.96, "density_g_per_cm3": 6.83, "formation_energy_eV_per_atom": -3.068, "band_gap_eV": 4.92, "least_direct_gap_eV": 4.92, "magnetic_order_without_4f_moments": "none"}, "measured": ["Measured at an unlisted temperature: a = 5.290 Å, b = 7.474 Å and c = 5.291 Å (Marezio et al., Journal of Solid State Chemistry 4, 11, 1972; COD 1524853). The relaxed volume is 4.8% larger. In the measured cell, the relaxed fractional coordinates put every atom within 0.08 Å of its measured place."], "notes_on_the_results": {"notes": ["Relaxed SmAlO₃: space group Pnma, 20 atoms in the primitive cell, 10.96 Å³ per atom, 6.83 g/cm³", "Neighbours: Sm has 10 O (8 at 2.35 to 2.69 and 2 at 3.02 to 3.03 Å) [2 more O at 3.20 Å]. Al has 6 O (2 at 1.93, 2 at 1.94 and 2 at 1.95 Å) [AlO₆ octahedron]. O1 has 2 Al at 1.94 Å (156° apart) and 4 Sm (2 at 2.35 to 2.45 and 2 at 3.02 to 3.03 Å). O2 has 2 Al at 1.93 and 1.95 Å (157° apart) and 3 Sm (1 at 2.39, 1 at 2.54 and 1 at 2.69 Å). The shortest Sm–Al distance is 3.13 Å, Sm–Sm 3.73 Å and Al–Al 3.80 Å.", "Formation energy: −3.068 eV per atom, from rhombohedral Sm (space group R-3m), fcc Al (space group Fm-3m) and O₂ molecules.", "Magnetism: no moments survive from a start with parallel spins. Sm's 4f moment is left out, since its 4f electrons are held in the core.", "Band gap (revPBE): 4.92 eV, direct, at Γ. The valence bands are as high at the zone-boundary point k = (0.5, 0, 0.5), to within 0.01 eV. Here k is in the reciprocal axes of the conventional cell."]}, "run_times": {"this_calculation": ["The learned potential PET-OMat, first guess at the structure, which DFT may not use (20 atoms): 14 s on 4 vCPUs (AMD EPYC).", "Our DFT code, revPBE single point, 2 runs (20 atoms): 7 s (200 k-points) and 9 s (54 k-points, spin-polarised) on 4 vCPUs (AMD EPYC).", "Our DFT code, revPBE relaxation (20 atoms, 54 k-points, 8 steps): 41 s on 4 vCPUs (Intel Xeon).", "Our DFT code, revPBE single point with band energies, 2 runs (20 atoms, 36 k-points): 5 s (bands at 18 k-points) and 10 s (bands at 72 k-points) on 4 vCPUs (AMD EPYC).", "Together these used 5.7 vCPU-minutes."]}}